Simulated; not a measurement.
{"formula": "NaBaBi", "space_group": "P-62m", "property": "effective masses", "method": {"name": "r²SCAN+rVV10 without spin–orbit coupling or phonons, as the bare bands' conductivity masses, averaged over each edge's carriers at 300 K", "program": "The DFT code and BoltzTraP2 26.3.1", "known_error": "In our tests on two lead chalcogenides, of whose gaps spin–orbit coupling takes much, masses without it were about four times the measured ones or more."}, "notes": ["A carrier's mass is the harmonic mean over directions.", "The distance to the next band is the least at one k-point, among the states within 0.1 eV of the edge.", "The remaining notes are on the crystal's structure and ground state.", "The ground state's two gaps alone don't show whether spin–orbit coupling has inverted the bands.", "Without spin–orbit coupling, the gap in r²SCAN+rVV10 of a compound of Pb, Bi or Po can be far wider than the real one, as it is in PbTe and Bi₂Te₃.", "With spin–orbit coupling a gap in r²SCAN+rVV10 is usually too narrow, unless the bands are inverted, so it needn't be nearer the real one than the gap without."], "caution": "Some of these results are doubtful; see the notes after them.", "structure": {"cell": {"a": 8.6, "c": 5.125}, "sites": [["Na", "3f", 0.2404, 0, 0], ["Ba", "3g", 0.5811, 0, 0.5], ["Bi", "1b", 0, 0, 0.5], ["Bi", "2c", "1/3", "2/3", 0]], "relaxed_in": "r²SCAN+rVV10", "starting_structure": "a measured one from the Crystallography Open Database"}, "values": {"electron_mass_mₑ": 0.13, "electron_masses_by_direction_mₑ": {"in the ab plane": 0.12, "along c": 0.18}, "electron_density_of_states_mass_mₑ": 0.12, "effective_density_of_conduction_states_at_300_K_per_cm3": 1.1e+18, "conduction_bottom_at": "Γ", "distance_to_the_next_conduction_band_eV": 0.15, "hole_mass_mₑ": 0.31, "hole_masses_by_direction_mₑ": {"in the ab plane": 0.87, "along c": 0.14}, "hole_density_of_states_mass_mₑ": 0.42, "effective_density_of_valence_states_at_300_K_per_cm3": 6.9e+18, "valence_top_at": "Γ", "distance_to_the_next_valence_band_eV": 0.16}, "ground_state": {"method": "r²SCAN+rVV10", "program": "dft", "energy_above_hull_meV_per_atom": 0, "magnetic_order": "none"}, "notes_on_the_results": {"notes": ["Spin–orbit coupling, which is left out, takes much of HSE06's gap, so the real masses may be far from these, and even several times lighter.", "Spin–orbit coupling may invert these bands, which would make these masses false."]}, "run_times": {"this_property": ["r²SCAN+rVV10 single point with band energies, 2 runs (9 atoms, 96 k-points): 19 s (bands at 25 k-points) and 27 s (bands at 42 k-points) on 4 vCPUs (AMD EPYC).", "r²SCAN+rVV10 single point with band energies, 4 runs (9 atoms, 96 k-points): from 11 s (bands at 62 k-points) to 20 s (bands at 320 k-points) on 16 vCPUs (AMD EPYC), summing to 64 s.", "BoltzTraP2, band interpolation and Boltzmann transport (9 atoms, 6 bands, 161 irreducible k-points): 12 s on 4 vCPUs (AMD EPYC).", "Together these used 21 vCPU-minutes."]}}